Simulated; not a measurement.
{"formula": "Fe2SeS3", "space_group": "Pm", "property": "infrared spectrum", "method": {"name": "r²SCAN, from the harmonic vibrations at Γ and the Born charges", "program": "dft", "known_error": "In our tests of r²SCAN on 200 measured infrared and Raman lines of 41 crystals, half of the frequencies were within 1.6% and nine in ten within 7%, soft ones worst, but no intensity was compared with a measurement."}, "notes": ["By symmetry, the optical modes are 10A′ + 5A″, seen in both Raman and infrared spectra.", "Only a few kinds of bond are examined in naming a mode's motion, so it may also stretch others.", "The lines are at their harmonic, transverse frequencies. Stability away from Γ wasn't calculated. Intensities are areas, averaged over directions and for a mole of the formula as it's written. A relative one has the largest as 100. Brackets give the direction of the field that is absorbed. Only the main shares of the kinetic energy are given."], "caution": "Some of these results are doubtful; see the notes after them.", "values": {"infrared_active_lines": 15, "strongest_line_cm-1": 394, "its_intensity_km_per_mol": 596, "total_intensity_km_per_mol": 2615, "highest_polar_longitudinal_frequency_cm-1": 448, "lines": [{"frequency_cm-1": 186, "symmetry": "A″ (∥ b)", "relative_intensity": 1, "raman_active": true, "kinetic_energy": "Fe 57%, Se 29%"}, {"frequency_cm-1": 222, "symmetry": "A′ (⊥ b)", "relative_intensity": 7, "raman_active": true, "kinetic_energy": "Se 43%, Fe 37%, S 21%"}, {"frequency_cm-1": 261, "symmetry": "A″ (∥ b)", "relative_intensity": 0, "raman_active": true, "kinetic_energy": "Se 38%, S 33%, Fe 29%"}, {"frequency_cm-1": 263, "symmetry": "A′ (⊥ b)", "relative_intensity": 15, "raman_active": true, "kinetic_energy": "Se 39%, Fe 37%, S 25%"}, {"frequency_cm-1": 280, "symmetry": "A′ (⊥ b)", "relative_intensity": 17, "raman_active": true, "kinetic_energy": "Fe 60%, S 28%"}, {"frequency_cm-1": 294, "symmetry": "A′ (⊥ b)", "relative_intensity": 6, "raman_active": true, "kinetic_energy": "Fe 61%, Se 32%"}, {"frequency_cm-1": 307, "symmetry": "A′ (⊥ b)", "relative_intensity": 18, "raman_active": true, "kinetic_energy": "S 78%", "motion": "stretches S–S"}, {"frequency_cm-1": 314, "symmetry": "A″ (∥ b)", "relative_intensity": 0, "raman_active": true, "kinetic_energy": "S 100%", "motion": "stretches Fe–S"}, {"frequency_cm-1": 342, "symmetry": "A′ (⊥ b)", "relative_intensity": 70, "raman_active": true, "kinetic_energy": "S 54%, Fe 42%", "motion": "stretches Fe–S"}, {"frequency_cm-1": 344, "symmetry": "A″ (∥ b)", "relative_intensity": 2, "raman_active": true, "kinetic_energy": "S 78%, Fe 20%", "motion": "stretches Fe–S"}, {"frequency_cm-1": 367, "symmetry": "A′ (⊥ b)", "relative_intensity": 32, "raman_active": true, "kinetic_energy": "S 87%", "motion": "stretches Fe–S"}, {"frequency_cm-1": 386, "symmetry": "A″ (∥ b)", "relative_intensity": 82, "raman_active": true, "kinetic_energy": "Fe 55%, S 42%", "motion": "stretches Fe–S"}, {"frequency_cm-1": 388, "symmetry": "A′ (⊥ b)", "relative_intensity": 55, "raman_active": true, "kinetic_energy": "S 76%, Fe 22%"}, {"frequency_cm-1": 394, "symmetry": "A′ (⊥ b)", "relative_intensity": 100, "raman_active": true, "kinetic_energy": "S 66%, Fe 31%", "motion": "stretches Fe–S"}, {"frequency_cm-1": 428, "symmetry": "A′ (⊥ b)", "relative_intensity": 32, "raman_active": true, "kinetic_energy": "S 90%", "motion": "stretches Fe–S"}]}, "structure": {"cell": {"a": 4.528, "b": 3.431, "c": 5.496, "beta": 90.92}, "sites": [["Fe", "1a", 0, 0, 0], ["Fe", "1b", 0.4854, 0.5, 0.5123], ["Se", "1a", 0.7895, 0, 0.382], ["S", "1a", 0.2037, 0, 0.6358], ["S", "1b", 0.2919, 0.5, 0.1292], ["S", "1b", 0.7, 0.5, 0.8816]], "relaxed_in": "r²SCAN", "starting_structure": "a calculated one from the Open Quantum Materials Database"}, "ground_state": {"method": "r²SCAN", "program": "dft", "energy_above_hull_meV_per_atom": 31, "magnetic_order": "none"}, "notes_on_the_results": {"notes": ["The second strongest line, at 386 cm⁻¹, is 82% as strong as the strongest, so a small error could make them change places.", "The Born charges, as means over directions and each element's atoms, are −3.71 for Fe, 1.95 for Se and 1.82 for S. A line's dipole needn't follow from the mean Born charges, since their principal values run from −4.81 to −2.91 for Fe, from 1.61 to 2.58 for Se and from 1.37 to 2.54 for S.", "The remaining notes are on the crystal's structure and ground state.", "At its size, the gap in r²SCAN is typically 20 to 40% too narrow, by our tests, and can be under half the real one."]}, "run_times": {"this_property": ["r²SCAN DFPT Γ-point phonons, permittivity and Born charges with their ground state (6 atoms, 240 k-points, further k-points of its own for the field's response): 73 s on 16 vCPUs (Intel Xeon)."]}}